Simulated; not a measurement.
{"property": "binding energies and charge levels of a defect pair", "host": "zinc-blende BAs", "formula": "BAs", "space_group": "F-43m", "defect": "Si on a site of B next to a vacancy of As", "symbol": "Si_B–v_As", "method": "The defects' values and the gaps are calculated by DFT, and not measured. The main ones are the hybrid HSE06's, with r²SCAN's beside them where those were obtained. The program is the DFT code (and for some runs version 0.2.0), a plane-wave PAW code, at 420 eV, with one mean-value k-point in each supercell. In every functional the cell is held at r²SCAN's lattice, and the host's sites and the distances between them are r²SCAN's. At each charge r²SCAN relaxed many starts in the small cell (sites, bonds made or broken, spins and random moves), and the best of those in the main cell. HSE06 then relaxed the best few at the charges that might be stable, with further starts where a carrier might settle on one atom. In the main cell the lowest states' energies add r²SCAN's change from that k-point to a 2×2×2 mesh. Charged cells have Kumagai and Oba's correction (Phys. Rev. B 89, 195205), by our own code, with the static permittivity. Band edges are the perfect crystal's in the same functional, a hybrid's from a coarse mesh plus r²SCAN's change to a fine one, and they aren't shifted to the measured gap. As a check of the size, r²SCAN's lowest structures were relaxed again in the large cell. There is no spin–orbit coupling, dispersion term or vibrational energy. Each run's spin is collinear and fixed. Open shells with no net spin were tried only on dangling bonds in a covalent crystal, or where some moments had turned over by themselves. Holes on separate anions were mostly tried only with parallel spins, so their net spin is undecided.", "known_error": "Against 60 measured levels of pairs, most of them in Si and none a deep one in an oxide, this method's HSE06 missed by 0.09 eV on average and by at most 0.42, so close levels or spins may be in the wrong order, and 14 of the 60 came out metastable or at or beyond a band's edge. Against 18 measured binding energies HSE06 missed by 0.21 eV on average and by at most 0.74, nearly always binding too strongly. Other functionals' values weren't checked against measurements. Levels in wide-gap oxides and nitrides are probably less sure, since they move with the share of exact exchange. The large cell moved about 95% of r²SCAN's levels and bindings by 0.09 eV or less, though it tends to move a layered host's further. Searching 61 defects again, with three times the random moves, found a lower state in HSE06 for 5 of them, by 0.2 to 0.5 eV, and at 7 of 183 stable charges.", "definitions": "The two parts are nearest neighbours of their kinds of site, and an interstitial lies beside its partner or on an atom beside it. A binding energy is the separate parts' energy less the pair's, so it's positive where they attract. At a fixed charge the parts share it in the cheapest way that their counted states allow, which may leave a hole (h⁺) or an electron (e⁻) to the crystal. At a given Fermi level each has its own stable charge, and electrons come and go at that level. A neutral defect is the lowest of its neutral state and its charged ones with their carriers given to the crystal, at the band's edge or self-trapped. Each charge has the lowest sites, shape and spin that were found for it, so a level may join states on unlike sites. Levels are thermodynamic. Stable charges, structures and unlabelled values are HSE06's. A level at or just beyond an edge is of a localised state, and may lie inside the real gap, above all where HSE06's is too narrow. Another functional's values are for the same charges, from its own valence band, and may lie outside its own gap. They're left out where no such state was obtained in it, or its lowest isn't counted. A state isn't counted if a carrier has over 30% of its weight spread on the far half of the atoms, so shallow, hydrogen-like levels are missing, and such a donor or acceptor shows as charged across the gap. Nor is one in which the host breaks down at an extreme charge, by joining its anions with more holes than the parts bring or by further atoms leaving their sites, though most that have a milder charge's shape do count, as do most pairs with v_O at +2. Such states weren't searched in full. A state's energy is its cell's less the perfect cell's, with its electrons exchanged at the valence band's top and no reservoir for its atoms. Its nearest atoms are in Å from its middle. An atom's moment is the spin in its share of the cell, which can be a neighbour's dangling bond's. A small v is a vacancy.", "notes_with_values_in_HSE06_unless_they_name_another_method": ["Some of these results are doubtful; see the notes after them."], "band_gap_eV": {"HSE06": 1.83, "r2SCAN": 1.38}, "binding_energies": null, "stable_charges_in_HSE06": [], "charge_transition_levels": [], "parts_alone": {"Si_B": {"stable_charges_in_HSE06": [1], "charge_transition_levels": []}, "v_As": {"stable_charges_in_HSE06": [1, 0, -1], "charge_transition_levels": [{"transition": "(+1/0)", "above_valence_band_eV": {"HSE06": 0.87, "r2SCAN": 0.5, "r2SCAN_in_the_large_cell": 0.49}, "below_conduction_band_in_HSE06_eV": 0.96}, {"transition": "(0/-1)", "above_valence_band_eV": {"HSE06": 1.09, "r2SCAN": 0.77, "r2SCAN_in_the_large_cell": 0.78}, "below_conduction_band_in_HSE06_eV": 0.73}]}}, "states": [], "search": {"charges_tried": [1, 2, 3, 4, 5, 6], "r2SCAN_relaxations_in_the_small_cell": 219, "r2SCAN_relaxations_in_the_main_cell": 22, "HSE06_relaxations": 1}, "host_crystal": {"lattice": "relaxed in r²SCAN", "primitive_cell_Å": ["2.3919 -2.3919 0.0000", "-2.3919 0.0000 -2.3919", "2.3919 2.3919 0.0000"], "atoms_Å": ["B 0.0000 0.0000 0.0000", "As 1.1960 -1.1960 -1.1960"], "static_permittivity_in_r2SCAN_xx_yy_zz": [9.4, 9.4, 9.4], "supercells": {"small": {"atoms": 64, "nearest_image_Å": 9.6}, "main": {"atoms": 216, "nearest_image_Å": 14.4, "matrix": [[-3, 0, 3], [-3, 0, -3], [-3, -6, -3]], "k_point": [0.23, -0.23, -0.25]}, "large": {"atoms": 512, "nearest_image_Å": 19.1}}}, "notes_on_the_results": {"notes_with_values_in_HSE06_unless_they_name_another_method": ["No charge of Si_B–v_As gave a state that counts, so nothing that rests on it has a value.", "No state of Si_B–v_As(+1) was found, as each relaxation that ended had changed it into other defects or distorted the whole cell.", "No state of Si_B–v_As(+2) was found, as each relaxation that ended had changed it into other defects or distorted the whole cell.", "v_As(+1) is metastable: in r²SCAN the same atoms are 1.59 eV lower as another defect, which isn't counted and wasn't itself searched. There: One B lies 0.46 Å from a 4-fold site of As, with 3 B at 1.76 Å. A 4-fold site of B is empty, 2.53 Å from the B.", "v_As(0) is metastable: in r²SCAN the same atoms are 2.08 eV lower as another defect, which isn't counted and wasn't itself searched. There: One B lies 0.46 Å from a 4-fold site of As, with 3 B at 1.74 to 1.76 Å. A 4-fold site of B is empty, 2.53 Å from the B. Its largest moments, in μB, are 0.40 on As and 0.10 on As.", "v_As(-1) is metastable: in r²SCAN the same atoms are 2.59 eV lower as another defect, which isn't counted and wasn't itself searched. There: One B lies 0.46 Å from a 4-fold site of As, with 3 B at 1.75 to 1.76 Å. A 4-fold site of B is empty, 2.53 Å from the B.", "v_As(-1) has another spin within 0.1 eV, so its spin is undecided.", "v_As(-3) has a state in which atoms of the host have left their sites to take the further electrons, which isn't counted. It would lie under the more positive charges for a Fermi level above 1.49 eV."]}, "run_times": ["search of many r²SCAN relaxations, four at a time, in the small cell, 10 runs (63 to 64 atoms): 227 to 1,198 s each on 16 vCPUs (AMD EPYC).", "r²SCAN relaxation, in the main cell, 23 runs: 4 to 10 s each on one H100.", "HSE06 band edges, in the primitive cell (2 atoms): 8 s on 32 vCPUs (AMD EPYC).", "r²SCAN band edges, in the primitive cell, 2 runs (2 atoms): 6 to 22 s each on 32 vCPUs (AMD EPYC).", "HSE06 relaxation, in the main cell, 2 runs: 8 to 10 s each on one H100."]}